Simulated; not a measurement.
{"series": "Capture at the levels of Ga_Si–S_O in α-quartz SiO₂", "what_changes": "the charge", "about": "These values are gathered from the members' own records, and the series may have further members that aren't given here. A pair of members is compared in the methods that have both. The methods disagree on it if two put it in opposite orders, each by more than any stated margin, and it's otherwise too close to tell if one is within that margin. Signs are counted likewise. A percentage is null where the mean size is within the margin. Agreement between methods doesn't show that they're right.", "quantities": [{"quantity": "the level above the valence band, in eV", "methods_and_checks": ["DFT, in supercells of 120 to 224 sites, with the screened hybrid HSE06, r²SCAN with 1/ε∞ of exact exchange (DD-r²SCAN), the middle-range hybrid HISS and plain r²SCAN. Each has its own band edges and its own curves, along the line between the two charges' minima. A small v is a vacancy. HSE06's levels passed their lab check, missing 55 measured ones, mostly in Si, Ge and GaN, by 0.13 eV on average (10% of the gap), while HISS's and r²SCAN's failed it. HSE06's differences within a host missed by 0.14 eV, nearly their own mean size, its only three in oxides were about 0.4 eV too shallow, and no gate oxide or silicon nitride was checked."], "members": [{"member": "(+3/+2)", "note": "Its own record has further notes. In Ga_Si–S_O(+3), S has left its site. In Ga_Si–S_O(+3), Ga has left its site. In Ga_Si–S_O(+2), S has left its site. In Ga_Si–S_O(+2), Ga has left its site. It's outside the gap in r²SCAN.", "HSE06": 0.67, "HISS": 1.24, "r²SCAN": -0.3}, {"member": "(+1/0)", "note": "Its own record has further notes. In Ga_Si–S_O(+1), Ga has left its site.", "HSE06": 2.14, "DD-r²SCAN": 3.49, "HISS": 2.71, "r²SCAN": 1.14}, {"member": "(0/-1)", "note": "Its own record has further notes.", "HSE06": 2.86, "DD-r²SCAN": 4.57, "HISS": 3.56, "r²SCAN": 2.05}], "agreement": {"margin": 0.03, "all methods": {"on_each_pair's_order": {"disagree": 0}}, "HISS against HSE06": {"on_each_member's_sign": {"disagree": 0}, "on_each_pair's_order": {"disagree": 0}, "mean_difference": 0.613, "mean_absolute_difference_as_percent_of_the_mean_size": 32.5, "mean_absolute_difference_in_changes_between_members_as_percent_of_their_mean_size": 5.9}, "r²SCAN against HSE06": {"on_each_pair's_order": {"disagree": 0}, "mean_difference": -0.927, "mean_absolute_difference_as_percent_of_the_mean_size": 49.0, "mean_absolute_difference_in_changes_between_members_as_percent_of_their_mean_size": 8.7}, "DD-r²SCAN against HSE06": {"on_each_member's_sign": {"disagree": 0}, "on_each_pair's_order": {"disagree": 0}, "mean_difference": 1.53, "mean_absolute_difference_as_percent_of_the_mean_size": 61.2, "mean_absolute_difference_in_changes_between_members_as_percent_of_their_mean_size": 50.0}}}, {"quantity": "the mean of the two charges' relaxation energies, in eV", "methods_and_checks": ["DFT, in supercells of 120 to 224 sites, with the screened hybrid HSE06, r²SCAN with 1/ε∞ of exact exchange (DD-r²SCAN), the middle-range hybrid HISS and plain r²SCAN. Each has its own band edges and its own curves, along the line between the two charges' minima. A small v is a vacancy. These missed their lab check: 20 in HSE06, mostly in GaN, were too large by 0.17 eV on average (53% of their mean), as an offset and not a factor, though changes within a host were good to 28%."], "members": [{"member": "(+3/+2)", "note": "Its own record has further notes. In Ga_Si–S_O(+3), S has left its site. In Ga_Si–S_O(+3), Ga has left its site. In Ga_Si–S_O(+2), S has left its site. In Ga_Si–S_O(+2), Ga has left its site.", "HSE06": 2.7, "HISS": 3.14, "r²SCAN": 2.3}, {"member": "(+1/0)", "note": "Its own record has further notes. In Ga_Si–S_O(+1), Ga has left its site.", "HSE06": 3.36, "DD-r²SCAN": 3.94, "HISS": 3.8, "r²SCAN": 2.91}, {"member": "(0/-1)", "note": "Its own record has further notes.", "HSE06": 1.09, "DD-r²SCAN": 1.17, "HISS": 1.15}]}, {"quantity": "the classical barrier to capturing a hole, in eV, where the level is in the gap and the curves give one under 2.5", "methods_and_checks": ["DFT, in supercells of 120 to 224 sites, with the screened hybrid HSE06, r²SCAN with 1/ε∞ of exact exchange (DD-r²SCAN), the middle-range hybrid HISS and plain r²SCAN. Each has its own band edges and its own curves, along the line between the two charges' minima. A small v is a vacancy. These missed their lab check: half of 16 in HSE06 were 0.12 to 2.3 eV where the measured activation energy is under 0.09, so a high one doesn't show that the real capture is slow."], "members": [{"member": "(+3/+2)", "note": "Its own record has further notes. In Ga_Si–S_O(+3), S has left its site. In Ga_Si–S_O(+3), Ga has left its site. In Ga_Si–S_O(+2), S has left its site. In Ga_Si–S_O(+2), Ga has left its site."}, {"member": "(+1/0)", "note": "Its own record has further notes. In Ga_Si–S_O(+1), Ga has left its site.", "DD-r²SCAN": 0.0}, {"member": "(0/-1)", "note": "Its own record has further notes. r²SCAN's rests on an extended curve."}]}]}